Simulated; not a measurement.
{"formula": "K2PdO2", "space_group": "Immm", "property": "relaxed structure and formation energy", "method": {"name": "r²SCAN", "program": "dft", "known_error": "On oxides and halides in our tests, it missed measured formation enthalpies by 0.07 eV per atom and volumes by 1% on average. Its competing phases and elements may have used one too. Put on one zero, their energies agreed within 0.13 meV per atom in nine of ten, but about one magnetic run in fifty ended in another state."}, "notes": ["A learned potential took the relaxation's first steps, and DFT finished it. No distortion of lower symmetry was looked for, except any that an order of spins or orbitals brings, so the crystal may be unstable against one.", "The hull is built from a list of measured and predicted phases of these elements, in the same method. Most of those were relaxed by a learned potential and then loosely by DFT, which in a few left the potential's cell as it was.", "In our tests the cohesive energies of 22 transition metals missed by 0.4 eV per atom on average, and a compound carries its elements' errors in proportion.", "The formation energy is relative to bcc K, fcc Pd (ferromagnetic in r²SCAN, unlike the real metal; the moments lower that metal by about 10 meV per Pd atom) and O₂ molecules.", "In our tests on compounds of Rh, Ir, Pd, Pt or Au with oxygen or a halogen, the gap in r²SCAN was typically 30 to 50% narrower than HSE06's, which may itself be too wide."], "structure": {"cell": {"a": 3.133, "b": 6.045, "c": 8.5}, "sites": [["K", "4i", 0, 0, 0.3245], ["Pd", "2b", 0, 0.5, 0.5], ["O", "4g", 0, 0.2208, 0]], "relaxed_in": "r²SCAN", "before_relaxation": {"source": "a calculated one from the Materials Project", "space_group": "Immm", "cell": {"a": 3.137, "b": 6.043, "c": 8.516}, "sites": [["K", "4i", 0, 0, 0.3248], ["Pd", "2b", 0, 0.5, 0.5], ["O", "4g", 0, 0.2209, 0]]}}, "values": {"formation_energy_eV_per_atom": -1.188, "energy_above_hull_meV_per_atom": 0, "cohesive_energy_eV_per_atom": 3.48, "band_gap_eV": 1.8, "gap_is_direct": false, "least_direct_gap_eV": 1.97, "density_g_per_cm3": 4.47, "volume_Å3_per_atom": 16.1, "magnetic_order": "none", "dimensions_of_bonding": 3, "is_polar": false, "nearest_neighbours_Å": {"Pd–O": 2.06, "K–O": 2.74}, "neighbours": {"K": "6 O (4 at 2.74 and 2 at 3.06 Å) and 1 K at 2.98 Å", "Pd": "4 O at 2.06 Å [PdO₄ square, angles 81 to 99°]", "O": "2 Pd at 2.06 Å (99° apart) and 6 K (4 at 2.74 and 2 at 3.06 Å)"}, "shortest_distances_of_other_pairs_Å": {"Pd–Pd": 3.13, "K–Pd": 3.17}, "lowest_mixture_of_other_formulas": [{"formula": "K3Pd2O4", "space_group": "Cmcm", "share_of_atoms": 0.72, "formation_energy_eV_per_atom": -1.158, "structure_is_from": "the Materials Project"}, {"formula": "K2O", "space_group": "Fm-3m", "share_of_atoms": 0.24, "formation_energy_eV_per_atom": -1.167, "structure_is_from": "the Materials Project"}, {"formula": "Pd", "share_of_atoms": 0.04}], "energy_above_that_mixture_meV_per_atom": -74}, "measured": ["Measured: density 4.44 g/cm³ (X-ray density, X-ray diffraction).", "Measured: density 4.436 g/cm³ (X-ray density, X-ray diffraction)."], "notes_on_the_results": {"notes": ["Through its 4 O, Pd shares edges with 2 Pd. That count leaves out K.", "Learned potentials relaxed some other structures of this formula and put them higher, and DFT didn't calculate them. The nearest is in space group I4/mmm, and is estimated to lie about 165 meV per atom higher.", "The relaxed crystal is itself among the listed phases, one from the Materials Project, and the Materials Project or the COD lists a sample in its space group.", "No moments survive from a start with parallel spins.", "The band gap is indirect, from the zone-boundary point k = (0.5, 0, 0.5) to a point near k = (0.35, 0.5, 0). The least direct gap lies at the zone-boundary point k = (0.5, 0.5, 0.5). Here k is in the reciprocal axes of the conventional cell."]}, "run_times": {"relaxation_and_ground_state": ["r²SCAN single point, 2 runs (5 atoms): 7 s (135 k-points, spin-polarised) and 9 s (576 k-points) on 4 vCPUs (AMD EPYC).", "r²SCAN relaxation (5 atoms, 135 k-points, 5 steps): 7 s on 4 vCPUs (AMD EPYC).", "r²SCAN single point with band energies, 2 runs (5 atoms, 135 k-points): 7 s (bands at 52 k-points) and 8 s (bands at 149 k-points) on 4 vCPUs (AMD EPYC).", "Together these used 2.5 vCPU-minutes."]}}